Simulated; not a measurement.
{"formula": "Cs2B12Cl12", "space_group": "R-3", "property": "relaxed structure and formation energy", "method": {"name": "r²SCAN", "program": "dft", "known_error": "On oxides and halides in our tests, it missed measured formation enthalpies by 0.07 eV per atom and volumes by 1% on average. Its competing phases and elements may have used any of our builds. Put on one zero, their energies agreed within 0.13 meV per atom in nine of ten, but about one magnetic run in fifty ended in another state."}, "notes": ["A learned potential took the relaxation's first steps, and DFT finished it. No distortion of lower symmetry was looked for, except any that an order of spins or orbitals brings, so the crystal may be unstable against one.", "The hull is built from a list of measured and predicted phases of these elements, in the same method. Most of those were relaxed by a learned potential and then loosely by DFT, which in a few left the potential's cell as it was.", "A label such as Cs1 counts that element's sites, in the structure's order.", "The formation energy is relative to bcc Cs, α-rhombohedral B and Cl₂ molecules.", "The gap in r²SCAN is typically 20 to 30% too narrow, by our tests."], "caution": "Some of these results are doubtful; see the notes after them.", "structure": {"cell": {"a": 9.601, "c": 45.964}, "sites": [["Cs", "6c", 0, 0, 0.1266], ["Cs", "6c", 0, 0, 0.2902], ["B", "18f", 0.0214, 0.1166, 0.5294], ["B", "18f", 0.0301, 0.911, 0.9707], ["B", "18f", 0.0349, 0.1876, 0.493], ["B", "18f", 0.0484, 0.8556, 0.007], ["Cl", "18f", 0.0188, 0.7383, 0.1818], ["Cl", "18f", 0.0359, 0.2715, 0.6518], ["Cl", "18f", 0.0436, 0.2409, 0.5601], ["Cl", "18f", 0.0619, 0.8169, 0.9397]], "relaxed_in": "r²SCAN", "before_relaxation": {"source": "a calculated one from the Materials Project", "space_group": "R-3", "cell": {"a": 9.745, "c": 46.348}, "sites": [["Cs", "6c", 0, 0, 0.1268], ["Cs", "6c", 0, 0, 0.2916], ["B", "18f", 0.0188, 0.1146, 0.5294], ["B", "18f", 0.0282, 0.9107, 0.9708], ["B", "18f", 0.0307, 0.1843, 0.493], ["B", "18f", 0.0452, 0.8554, 0.007], ["Cl", "18f", 0.0176, 0.7302, 0.1816], ["Cl", "18f", 0.0357, 0.2778, 0.6517], ["Cl", "18f", 0.0378, 0.236, 0.5599], ["Cl", "18f", 0.0584, 0.8157, 0.9401]]}}, "values": {"formation_energy_eV_per_atom": -1.092, "energy_above_hull_meV_per_atom": 0, "cohesive_energy_eV_per_atom": 4.6, "band_gap_eV": 3.69, "gap_is_direct": true, "least_direct_gap_eV": 3.69, "density_g_per_cm3": 2.23, "volume_Å3_per_atom": 23.52, "magnetic_order": "none", "dimensions_of_bonding": 3, "is_polar": false, "nearest_neighbours_Å": {"B–B": 1.78, "B–Cl": 1.79, "Cs–Cl": 3.62}, "neighbours": {"Cs1": "12 Cl at 3.64 to 3.84 Å [distorted CsCl₁₂ icosahedron]", "Cs2": "9 Cl (3 at 3.62, 3 at 3.64 and 3 at 4.09 Å)", "B1, B2, B3 and B4": "5 B at 1.78 to 1.79 Å and 1 Cl at 1.79 to 1.80 Å", "Cl1 and Cl4": "1 B at 1.79 to 1.80 Å and 2 Cs at 3.64 to 3.84 Å", "Cl2": "1 B at 1.79 Å and 2 Cs at 3.62 and 4.09 Å", "Cl3": "1 B at 1.79 Å and 1 Cs at 3.73 Å"}, "lowest_mixture_of_other_formulas": [{"formula": "CsBCl4", "space_group": "Pnma", "share_of_atoms": 0.462, "formation_energy_eV_per_atom": -1.591, "structure_is_by_analogy": true}, {"formula": "B", "share_of_atoms": 0.333}, {"formula": "BCl3", "space_group": "P6_3/m", "share_of_atoms": 0.205, "formation_energy_eV_per_atom": -1.123, "structure_is_from": "the Materials Project"}], "energy_above_that_mixture_meV_per_atom": -128}, "notes_on_the_results": {"notes": ["Another structure of this formula, one built by analogy with a form of CsB₆H₆, in space group Fm-3, lies 3 meV per atom below the crystal, which counts as a tie, and its volume is about 7% larger.", "The relaxed crystal is itself among the listed phases, one from the Materials Project, and the Materials Project or the COD lists a sample in its space group.", "No moments survive from a start with parallel spins.", "The band gap is direct, at Γ."]}, "run_times": {"relaxation_and_ground_state": ["The learned potential PET-MAD, first guess at the structure, which DFT may not use (52 atoms): 19 s on 4 vCPUs (AMD EPYC).", "r²SCAN single point, 2 runs (52 atoms): 10 s (32 k-points) and 16 s (16 k-points, spin-polarised) on 16 vCPUs (AMD EPYC).", "r²SCAN relaxation (52 atoms, 16 k-points, 6 steps): 19 s on 16 vCPUs (AMD EPYC).", "r²SCAN single point with band energies, 2 runs (52 atoms, 16 k-points): 20 s (bands at 26 k-points) and 22 s (bands at 33 k-points) on 16 vCPUs (AMD EPYC).", "Together these used 24 vCPU-minutes."]}}